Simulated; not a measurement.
{"formula": "HfPdSn", "space_group": "F-43m", "property": "relaxed structure and ground state", "method": {"name": "optB86b-vdW", "program": "VASP 6.6.1", "in_general": "The crystal is relaxed with density functional theory in VASP, a plane-wave PAW code, using optB86b-vdW, a nonlocal van der Waals functional, with spin. DFT starts from a learned potential's guess (PET-MAD or PET-OMat) where that lies near the starting structure, and from the starting structure too where the guess goes far. A few collinear magnetic orders are tried wherever a moment survives, and the relaxation keeps the starting symmetry unless such an order lowers it. All this is at 0 K, for perfectly ordered crystals, without zero-point energy, spin–orbit coupling or a Hubbard U. VASP gives the energies, forces and stresses, and our own optimiser moves the atoms and the cell, with the stress corrected for the finite cutoff."}, "structure": {"cell": {"a": 6.312}, "sites": [["Hf", "4a", 0, 0, 0], ["Pd", "4c", 0.25, 0.25, 0.25], ["Sn", "4b", 0.5, 0.5, 0.5]], "relaxed_in": "optB86b-vdW", "starting_structure": "a measured one from the Crystallography Open Database", "before_relaxation": {"space_group": "F-43m", "cell": {"a": 6.299}, "sites": [["Hf", "4a", 0, 0, 0], ["Pd", "4c", 0.25, 0.25, 0.25], ["Sn", "4b", 0.5, 0.5, 0.5]]}}, "values": {"volume_Å3_per_atom": 20.96, "density_g_per_cm3": 10.66, "formation_energy_eV_per_atom": -0.714, "band_gap_eV": 0.4, "least_direct_gap_eV": 1.26, "magnetic_order": "none"}, "measured": ["Measured at an unlisted temperature: a = 6.299 Å (Marazza et al., Journal of the Less-Common Metals 39, 341, 1975; COD 1527754). The relaxed volume is 0.6% larger."], "notes_on_the_results": {"notes": ["Relaxed HfPdSn: space group F-43m, 3 atoms in the primitive cell, 20.96 Å³ per atom, 10.66 g/cm³", "Neighbours: Hf has 4 Pd at 2.73 Å and 6 Sn at 3.16 Å. Pd has 4 Hf at 2.73 Å and 4 Sn at 2.73 Å. Sn has 4 Pd at 2.73 Å and 6 Hf at 3.16 Å.", "Formation energy: −0.714 eV per atom, from hcp Hf (space group P6_3/mmc), fcc Pd (space group Fm-3m, ferromagnetic in optB86b-vdW, unlike the real metal) and white Sn (space group I4_1/amd; optB86b-vdW puts this form 23 meV per atom lower than grey Sn).", "Magnetism: no moments survive from a start with parallel spins.", "Band gap (optB86b-vdW): 0.40 eV, indirect, from Γ to X. The least direct gap is 1.26 eV, at X."]}, "run_times": {"this_calculation": ["VASP, optB86b-vdW single point, 3 runs (3 atoms): from 22 s (4×4×4 k-mesh, spin-polarised, light settings) to 39 s (8×8×8 k-mesh) on 16 vCPUs (AMD EPYC), summing to 91 s.", "The learned potential PET-OMat, finite-difference Hessian to precondition DFT's relaxation (3 atoms): 7 s on 4 vCPUs (AMD EPYC).", "VASP, optB86b-vdW relaxation (3 atoms, 5×5×5 k-mesh, 3 steps): 56 s on 16 vCPUs (AMD EPYC).", "VASP, optB86b-vdW single point with band energies (3 atoms, 7×7×7 k-mesh, bands at 96 k-points): 38 s on 16 vCPUs (AMD EPYC).", "Together these used 50 vCPU-minutes."]}}